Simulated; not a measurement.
{"formula": "MnPt7", "space_group": "Fm-3m", "property": "shifts of the vibrations at Γ with pressure", "method": {"name": "harmonic modes at Γ, from force constants by displacements in r²SCAN, in cells with 2% less and more volume, with the shape and atoms relaxed, in the same magnetic order", "program": "The DFT code, with our own scripts for the modes and their slopes", "known_error": "In our only test on a metal, Sb, the slope was nearly twice the measured one, while in 14 insulators without moments, half of 62 measured slopes, all under 10 cm⁻¹ per GPa, were met within 0.4."}, "notes": ["A Grüneisen parameter is −d ln ν/d ln V, and a slope is that times the frequency over the bulk modulus, both at zero pressure and 0 K.", "In our tests, two codes' Grüneisen parameters differed by up to 0.15 for lines above 170 cm⁻¹, and mostly by up to 0.4 for those from 90 to 150, and none under 90 was compared. For a line near 90 cm⁻¹ that pressure softens fast, they were −5.9 and −4.4.", "In our tests on 20 non-magnetic metals in r²SCAN, 1.5 times the k-points along each axis changed the highest line's Grüneisen parameter by 3% or less in 18, and by 10 and 14% in the other two.", "The magnetic order lowers the symmetry, and so splits some lines. Their means are given.", "The k-points can move a metal's low modes far: in our tests a denser mesh raised one by half in one metal, and made a large imaginary one real in another.", "The values leave out spin–orbit coupling.", "The remaining notes are on the crystal's structure and ground state.", "r²SCAN can give a metal moments that are too large, or that the real one lacks, and can choose the wrong order."], "caution": "Some of these results are doubtful; see the notes after them.", "values": {"highest_mode_slope_cm-1_per_GPa": 2.1, "highest_mode_gruneisen_parameter": 2.65, "least_gruneisen_parameter_of_modes_from_50_cm-1": 1.7, "modes": [{"frequency_cm-1": 86, "symmetry": "T2u", "allowed_in": "neither Raman nor infrared", "gruneisen_parameter": 1.7, "slope_cm-1_per_GPa": 0.6, "kinetic_energy_and_motion": "Pt 100%"}, {"frequency_cm-1": 101, "symmetry": "T1u", "allowed_in": "infrared", "gruneisen_parameter": 2.4, "slope_cm-1_per_GPa": 1.0, "kinetic_energy_and_motion": "Pt 90%"}, {"frequency_cm-1": 101, "symmetry": "Eu", "allowed_in": "neither Raman nor infrared", "gruneisen_parameter": 2.1, "slope_cm-1_per_GPa": 0.9, "kinetic_energy_and_motion": "Pt 100%"}, {"frequency_cm-1": 119, "symmetry": "T2u", "allowed_in": "neither Raman nor infrared", "gruneisen_parameter": 2.6, "slope_cm-1_per_GPa": 1.3, "kinetic_energy_and_motion": "Pt 100%"}, {"frequency_cm-1": 144, "symmetry": "T1u", "allowed_in": "infrared", "gruneisen_parameter": 2.6, "slope_cm-1_per_GPa": 1.5, "kinetic_energy_and_motion": "Pt 70%, Mn 30%"}, {"frequency_cm-1": 190, "symmetry": "T1u", "allowed_in": "infrared", "gruneisen_parameter": 2.7, "slope_cm-1_per_GPa": 2.1, "kinetic_energy_and_motion": "Pt 100%"}, {"frequency_cm-1": 199, "symmetry": "A2u", "allowed_in": "neither Raman nor infrared", "gruneisen_parameter": 2.61, "slope_cm-1_per_GPa": 2.1, "kinetic_energy_and_motion": "Pt 100%"}, {"frequency_cm-1": 202, "symmetry": "T1u", "allowed_in": "infrared", "gruneisen_parameter": 2.65, "slope_cm-1_per_GPa": 2.1, "kinetic_energy_and_motion": "Mn 56%, Pt 44%"}], "bulk_modulus_GPa": 249}, "structure": {"cell": {"a": 7.859}, "sites": [["Mn", "4a", 0, 0, 0], ["Pt", "4b", 0.5, 0.5, 0.5], ["Pt", "24d", 0, 0.25, 0.25]], "relaxed_in": "r²SCAN", "starting_structure": "a calculated one from the Open Quantum Materials Database"}, "ground_state": {"method": "r²SCAN", "program": "dft", "energy_above_hull_meV_per_atom": 0, "magnetic_order": "antiferromagnetic"}, "notes_on_the_results": {"notes": ["If it's really a metal, free electrons largely hide the infrared lines.", "A separate calculation of its harmonic spectrum, by frozen waves, found no imaginary mode at its own wavevectors."]}, "run_times": {"this_property": ["r²SCAN relaxation in a fixed cell, 7 runs (16 atoms, 392 k-points, spin-polarised, 1 step): 21 to 34 s each on 16 vCPUs (AMD EPYC), summing to 2.9 min.", "r²SCAN finite-difference Γ-point phonons with their ground state, 3 runs (16 atoms, 392 k-points, spin-polarised): 14 to 31 min each on 16 vCPUs, summing to 74 min.", "Together these used 21 vCPU-hours."]}}